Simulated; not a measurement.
{"formula": "C10H16Cl4N6Pd", "space_group": "P-1", "property": "band gap under pressure", "method": {"name": "r²SCAN+rVV10, from cells of slightly less and more volume with the shape and atoms relaxed, at 0 K", "program": "dft", "known_error": "In our tests of r²SCAN on nine mostly stiff crystals without moments, the gap's dE/d ln V was on average 1.0 eV from the measured one and its dE/dP 7 meV per GPa, though a soft crystal's error per GPa can be many times that."}, "notes": ["Its molecules, chains or layers are only weakly bound to one another, so the modulus, and any slope per GPa, is rough."], "caution": "The crystal's structure or ground state is in some doubt; see the notes after the results.", "values": {"gap_slope_with_pressure_meV_per_GPa": -157, "gap_slope_with_log_volume_eV": 2.29, "least_direct_gap_slope_with_log_volume_eV": 1.64, "hydrostatic_bulk_modulus_GPa": 14.6}, "structure": {"cell": {"a": 6.794, "b": 7.839, "c": 7.812, "alpha": 101.6, "beta": 104.5, "gamma": 92.65}, "sites": [["Pd", "1a", 0, 0, 0], ["C", "2i", 0.2472, 0.2912, 0.4994], ["C", "2i", 0.2551, 0.4384, 0.6338], ["C", "2i", 0.3923, 0.7197, 0.3986], ["C", "2i", 0.4208, 0.2113, 0.4791], ["C", "2i", 0.4447, 0.5088, 0.7521], ["N", "2i", 0.2123, 0.7811, 0.4042], ["N", "2i", 0.3885, 0.5756, 0.2664], ["N", "2i", 0.474, 0.6531, 0.8835], ["H", "2i", 0.0937, 0.7565, 0.2912], ["H", "2i", 0.101, 0.2363, 0.4058], ["H", "2i", 0.1209, 0.5023, 0.6489], ["H", "2i", 0.2114, 0.8872, 0.5018], ["H", "2i", 0.2503, 0.5202, 0.1821], ["H", "2i", 0.3569, 0.7273, 0.8882], ["H", "2i", 0.3842, 0.2895, 0.0468], ["H", "2i", 0.4149, 0.0988, 0.3713], ["Cl", "2i", 0.0093, 0.7006, 0.9582], ["Cl", "2i", 0.2153, 0.0157, 0.8149]], "relaxed_in": "r²SCAN+rVV10", "starting_structure": "a measured one from the Crystallography Open Database"}, "ground_state": {"method": "r²SCAN+rVV10", "program": "dft", "energy_above_hull_meV_per_atom": 160, "band_gap_eV": 1.43, "magnetic_order": "none"}, "notes_on_the_results": {"notes": ["With 2% less and more volume (steps of 0.02 in ln V), and the shape and atoms relaxed, the pressure changes by +0.31 and −0.27 GPa, which is a bulk modulus of 14.6 GPa. Each 1% of volume changes a by 0.35%, b by 0.18% and c by 0.57%, and the angles too.", "The r²SCAN+rVV10 gap changes by −46 meV when squeezed and by +46 meV when stretched, so dE/d ln V is 2.29 eV and dE/dP is −156.6 meV per GPa.", "The least direct gap changes by −32 meV when squeezed and by +33 meV when stretched, so its dE/d ln V is 1.64 eV and its dE/dP is −111.9 meV per GPa.", "The remaining notes are on the crystal's structure and ground state.", "In our tests on crystals of molecules, so narrow a gap in r²SCAN+rVV10 was typically 25 to 40% narrower than HSE06's."]}, "run_times": {"this_property": ["r²SCAN+rVV10 relaxation in a fixed cell, 11 runs (37 atoms, 112 k-points): from 19 s (3 steps) to 1.9 min (7 steps) on 16 vCPUs, summing to 9.6 min.", "r²SCAN+rVV10 single point with band energies, 3 runs (37 atoms, 36 k-points): from 7 s (bands at 48 k-points) to 10 s (bands at 76 k-points) on 16 vCPUs (AMD EPYC), summing to 25 s.", "Together these used 2.7 vCPU-hours."]}}